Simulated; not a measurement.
{"formula": "CaMnF5", "space_group": "P2_1/c", "property": "Bader charges", "method": {"name": "r²SCAN+U (U = 1.7 eV on Mn), with Bader's analysis of the density", "program": "our DFT code", "known_error": "In our tests on over 100 crystals, our DFT code's and VASP's mean charges of an element differed by 0.01 e in the median, and by about 0.3 e at most, in perchlorates, where our DFT code's match a calculation with all the electrons."}, "notes": ["Sites are numbered by element in the order of the structure's list, and are given only where an element's atoms differ by 0.05 e or more.", "A Bader charge is not an oxidation state: in a salt it's usually smaller, and in an alloy it also counts how the atoms share the space.", "Our own script averages the atoms' charges, and gives any maximum of the density on a bond between two like atoms of a non-metal or metalloid to those atoms.", "The remaining notes are on the crystal's structure and ground state.", "In our tests on five chlorides and bromides, the gap in r²SCAN with a U was up to 1.5 eV too narrow. We have tested no fluoride, whose gap may be several eV too narrow.", "r²SCAN+U can choose the wrong magnetic order, or give one to a crystal that really has none."], "values": {"mean_charges_e": {"Ca": 1.72, "Mn": 2.06, "F": -0.76}, "charges_of_unlike_sites_e": {"F1": -0.76, "F2": -0.75, "F3": -0.81, "F4": -0.73, "F5": -0.73}, "mean_basin_volumes_Å3": {"Ca": 12.0, "Mn": 7.6, "F": 15.9}}, "structure": {"cell": {"a": 5.425, "b": 9.94, "c": 7.934, "beta": 111.22}, "sites": [["Ca", "4e", 0.0292, 0.0196, 0.255], ["Mn", "4e", 0.3804, 0.2468, 0.5981], ["F", "4e", 0.1, 0.1205, 0.5562], ["F", "4e", 0.1361, 0.1123, 0.0034], ["F", "4e", 0.324, 0.1949, 0.3333], ["F", "4e", 0.3429, 0.6358, 0.364], ["F", "4e", 0.3874, 0.6085, 0.8075]], "relaxed_in": "r²SCAN+U (U = 1.7 eV on Mn)", "starting_structure": "a calculated one from the Alexandria database"}, "ground_state": {"method": "r²SCAN+U", "program": "our DFT code", "energy_above_hull_meV_per_atom": 0, "magnetic_order": "antiferromagnetic"}, "run_times": {"this_property": ["Our DFT code, r²SCAN+U single point with Bader charges (28 atoms, 108 k-points, spin-polarised): 2.0 min on 16 vCPUs (Intel Xeon)."]}}